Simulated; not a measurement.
{"formula": "Ag2MnCl4", "space_group": "I-42m", "property": "magnetocrystalline anisotropy and orbital moments", "method": {"name": "r²SCAN with spin–orbit coupling, in the projected form, by second variation", "program": "dft", "known_error": "On insulators with first-row d³ or high-spin d⁵ ions in our tests, it missed the measured anisotropy by up to 0.35 meV per magnetic atom. On eight of those in the DFT code, second variation missed by up to 0.13 meV, which was half of that crystal's measured value, and gave the wrong sign for one with a tiny anisotropy. r²SCAN has no unique form for spins that can tilt. On 60 random magnets with small cells, in the DFT code but with older PAW data and coarser k-meshes, the spin–orbit part in its multicollinear form, which we trust less, differed from the projected form's by a median of 21%, and had the other sign for 6. In the projected form, second variation came within 10% of self-consistent runs for 56 of the 58 of those that had both."}, "notes": ["These values belong to the calculated collinear order, which may well not be the real one, and another order would have others.", "In the calculated order, spins are opposed in half of the Mn–Mn pairs at 5.43 Å and in half at 7.17 Å. The real crystal's pattern can be another.", "The anisotropy is for 0 K, and includes the dipolar energy. We haven't tested the orbital moments against measurements.", "The remaining notes are on the crystal's structure and ground state.", "In our tests on five chlorides and bromides, the gap in r²SCAN with a U was up to 1.5 eV too narrow.", "r²SCAN+U+rVV10 can choose the wrong magnetic order, or give one to a crystal that really has none."], "caution": "The crystal's structure or ground state is in some doubt; see the notes after the results.", "structure": {"cell": {"a": 5.434, "c": 12.108}, "sites": [["Ag", "4d", 0, 0.5, 0.25], ["Mn", "2a", 0, 0, 0], ["Cl", "8i", 0.2577, 0.2577, 0.1087]], "relaxed_in": "r²SCAN+U+rVV10 (U = 1.7 eV on Mn)", "starting_structure": "a calculated one from the Alexandria database"}, "values": {"anisotropy_constant_MJ_per_m3": 0.025, "anisotropy_energy_meV_per_magnetic_atom": 0.028, "easy_axis": "a", "hard_axis": "[0 1 −0.27]", "direction_is_clear_of_the_known_error": false, "orbital_moments_μB": {"spins along a": {"Mn": 0.004}, "spins along [043]": {"Mn": 0.004}}}, "ground_state": {"method": "r²SCAN+U+rVV10", "program": "dft", "energy_above_hull_meV_per_atom": 96, "magnetic_order": "antiferromagnetic", "kind_of_order_is_decided_in_this_method": false}, "notes_on_the_results": {"notes": ["Spin–orbit coupling is added to the collinear state by second variation. In r²SCAN the spin moments within atomic spheres are Mn ±4.29, Cl ±0.04 μB. This calculation leaves out the U, so its moments and gap differ from the ground state's. Without spin–orbit coupling, and on a rough k-mesh, the gap is about 2.6 eV.", "The easiest direction comes out as a. Spins along [043] cost 0.0284 meV per magnetic atom more, and along [0 1 −0.27], the hardest, 0.0501. The barrier between the first two is K = 0.0254 MJ/m³. K is less than semilocal functionals usually miss by in an insulator, so which direction is easier isn't settled. The order has less symmetry than the crystal, and this is for the domain whose spins are reversed by the shortest step along b and kept by that along a.", "In meV per magnetic atom, the energy along [043] less that along a is made of +0.0123 from spin–orbit coupling in second variation and +0.0161 from the dipolar fields between the atoms (without a sample's shape). Half the change in each element's spin–orbit energy is Ag +0.0094, Mn +0.0060, Cl −0.0031. That splits what two elements cause together equally between them, and would add up to the first part if second order were exact.", "Orbital moments are means over a site's atoms, projected on orthogonalised (Löwdin) atomic orbitals, in second variation, and positive where parallel to the atom's spin.", "The dipolar part is summed over the spin density of the run without spin–orbit coupling. It leaves out each atom's field on itself, taking an atom to be all the points that lie nearest to it. With touching spheres as the atoms, it would be +0.0153 meV per magnetic atom, in place of +0.0161.", "In its projected form, r²SCAN sees the spin density only along the direction that is being tested, so a tilt of the spins away from that direction has no exchange field.", "The finest k-mesh has 240 points, with a smearing of 0.05 eV. The directions are compared by their free energies at that smearing. The PAW data and the cutoff, of 528 eV, are the defaults of the DFT code.", "The remaining notes are on the crystal's structure and ground state.", "The crystal's relaxation moved far from the starting structure.", "Another structure of this formula, one built by analogy in space group Cmmm, lies 80 meV per atom below the crystal.", "The magnetic order is undecided, since the lowest states are too close to rank with confidence.", "The gap depends on the order: in r²SCAN+U+rVV10 and on the same k-points, another state, with a net moment of 5.0 μB per formula unit, has a gap that is 0.25 eV narrower."]}, "run_times": {"this_property": ["r²SCAN single point (14 atoms, 30 k-points, spin-polarised): 29 s on 4 vCPUs (Intel Xeon).", "NumPy and SciPy, dipolar sum over the spin density: 14 s on 4 vCPUs (Intel Xeon).", "r²SCAN single point with force-theorem magnetic anisotropy, continued from the converged state, 2 runs (14 atoms, 30 k-points, spin-polarised): 2.2 min and 6.7 min (240-point k-mesh for the non-self-consistent bands) on 4 vCPUs (Intel Xeon).", "Together these used 39 vCPU-minutes."]}}